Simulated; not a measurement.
{"formula": "LiAg3O2", "space_group": "Ibam", "property": "large polarons", "method": {"name": "r²SCAN, by Fröhlich's model and Feynman's solution of it, from the band masses, the Born charges and the vibrations at Γ", "program": "dft", "known_error": "In our tests on six simple semiconductors and halides, the electrons' coupling lay within 20% of the value that follows from measurements in five (listed by Devreese, arXiv:cond-mat/0004497) and was half of it in CuCl (whose measured phonon we took from memory), and holes, edges of d or f bands and compounds of Pb, Bi or Po weren't tested."}, "notes": ["Masses are in electron masses, at the polar phonons' energy from each band edge, and α is the Fröhlich coupling. The model leaves out short-range forces, which can trap a carrier whatever its α.", "Here k is in the reciprocal vectors of the cell that is given.", "The remaining notes are on the crystal's structure and ground state.", "r²SCAN puts Cu's and Ag's filled d levels too high, so such a compound's gap is typically 0.8 to 1.5 eV too narrow, and can close."], "caution": "Some of these results are doubtful; see the notes after them.", "structure": {"cell": {"a": 5.963, "b": 9.948, "c": 5.657}, "sites": [["Li", "4a", 0, 0, 0.25], ["Ag", "4d", 0.5, 0, 0], ["Ag", "8e", 0.25, 0.25, 0.25], ["O", "8j", 0.1808, 0.0959, 0]], "relaxed_in": "r²SCAN", "starting_structure": "a measured one from the Crystallography Open Database"}, "values": {"electron_frohlich_coupling": 0.759, "electron_polaron_binding_meV": 38, "electron_polaron_mass_m_e": 1.3, "hole_frohlich_coupling": 0.594, "hole_polaron_binding_meV": 30, "hole_polaron_mass_m_e": 0.7, "mean_longitudinal_polar_phonon_meV": 50}, "ground_state": {"method": "r²SCAN", "program": "dft", "energy_above_hull_meV_per_atom": 0, "magnetic_order": "none"}, "notes_on_the_results": {"notes": ["ε∞ is 6.87 and ε₀ is 9.58, and 1/ε∞ − 1/ε₀, as a mean over directions, is 0.0413. The longitudinal polar modes that screen most lie between 12 and 65 meV. One mean stands for them only roughly.", "Electrons, at Γ: the conductivity mass is 1.1, and α uses ⟨√m⟩² = 1.1. Summed over the polar modes, α is 0.76, and with a mean phonon of 50 meV the length √(ħ/2mω) is 8.2 Å. The polaron is bound by 38.1 meV, and its mass is 1.3.", "Holes, at Γ: the conductivity mass is 0.61, and α uses ⟨√m⟩² = 0.74. Summed over the polar modes, α is 0.59, and with a mean phonon of 51 meV the length √(ħ/2mω) is 10.1 Å. The polaron is bound by 30.3 meV, and its mass is 0.70. With the band's anisotropy, the coupling is taken to add to the polaron's mass as α = 0.76 would in a round band. By direction and band, the masses run from about 0.31 to 2.7 or more, so one mass stands for them only roughly. Another valley at the zone-boundary point k = (0.5, 0.5, 0), 0.14 eV further from the gap, is left out.", "With so narrow a calculated gap, ε∞ and a light band's mass can be far off, and the polarons' values with them."]}, "run_times": {"this_property": ["r²SCAN DFPT Γ-point phonons, permittivity and Born charges with their ground state (12 atoms, 128 k-points, further k-points of its own for the field's response): 64 s on 16 vCPUs (AMD EPYC).", "r²SCAN single point with band energies, 4 runs (12 atoms, 72 k-points): from 8 s (bands at 14 k-points) to 9 s (bands at 56 k-points) on 4 vCPUs (AMD EPYC), summing to 33 s.", "Together these used 19 vCPU-minutes."]}}